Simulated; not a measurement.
{"formula": "TaO2", "space_group": "P4_2/mnm", "property": "electron–phonon coupling and superconductivity", "method": {"name": "An attempt at harmonic phonons and their coupling to the electrons by linear response in r²SCAN, without spin–orbit coupling", "program": "dft", "known_error": "In our tests, several metals that have been made had an imaginary phonon in PBEsol, and of the 48 that didn't, three had one in r²SCAN."}, "notes": ["The remaining notes are on the crystal's structure and ground state.", "A real form can lie above another if it is made at high pressure or temperature. DFT can also misrank two forms, as r²SCAN puts rutile above anatase, and hcp Co above bcc."], "structure": {"cell": {"a": 4.964, "c": 2.852}, "sites": [["Ta", "2a", 0, 0, 0], ["O", "4f", 0.285, 0.285, 0]], "relaxed_in": "r²SCAN", "starting_structure": "a calculated one from the Materials Project"}, "values": {"electron_phonon_coupling_lambda": null, "superconducting_temperature_K": null}, "ground_state": {"method": "r²SCAN", "program": "dft", "energy_above_hull_meV_per_atom": 84, "magnetic_order": "none"}, "notes_on_the_results": {"notes": ["No value is given. In r²SCAN it has an imaginary harmonic phonon, of 9.0i meV at q = (0.5, 0, 0.5) in the reciprocal axes of the cell that is given. The crystal may distort, or be held by its atoms' own motion, or the functional may be wrong. Over the two modes of that frequency, O has 57% of the atoms' mean square displacement and Ta 43%. That displacement is 65% along c and 35% in the plane of a and b. Of the mean square motion between O and its nearest neighbours (Ta), 8% is along the bonds and the rest across them. The run stops at the first phonon past about 2.5i meV, so any that it hadn't reached may be more strongly imaginary. Spin–orbit coupling is left out, which may matter with Ta.", "The remaining notes are on the crystal's structure and ground state.", "Another structure of this formula, in space group I4_1/a, lies 45 meV per atom below the crystal."]}, "run_times": {"this_property": ["r²SCAN single point, 2 runs (6 atoms): 4 s (128 k-points) and 6 s (1,176 k-points) on 4 vCPUs (AMD EPYC).", "r²SCAN relaxation (6 atoms, 512 k-points, 4 steps): 9 s on 4 vCPUs (AMD EPYC).", "r²SCAN relaxation (6 atoms, 1,176 k-points, 4 steps): 6 s on 16 vCPUs (AMD EPYC).", "r²SCAN DFPT electron–phonon coupling with its ground state, Boltzmann resistivity and Eliashberg equations, stopped early after an imaginary phonon (6 atoms, 432 k-points, 16-point q-mesh): 5.9 min on 16 vCPUs (AMD EPYC).", "Together these used 97 vCPU-minutes."]}}